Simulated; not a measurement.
{"formula": "(NH4)2Cd3(SO4)3(OH)2·2H2O", "space_group": "Cmc2_1", "property": "a calculation that gave no result", "of": {"calculation": "the study of a defect", "settings": {"put": "vacancy", "on": "O", "light": true}}, "method": {"name": "the study of a defect, for the crystal as relaxed in r²SCAN+rVV10", "program": "VASP 6.6.1"}, "notes": ["The remaining notes are on the crystal's structure and ground state.", "The gap in r²SCAN+rVV10 is typically 20 to 30% too narrow, by our tests."], "structure": {"cell": {"a": 18.708, "b": 7.858, "c": 9.939}, "sites": [["N", "8b", 0.1977, 0.0368, 0.0019], ["H", "4a", 0, 0.1804, 0.482], ["H", "4a", 0, 0.4725, 0.2309], ["H", "8b", 0.0942, 0.1707, 0.28], ["H", "8b", 0.1583, 0.0345, 0.4567], ["H", "8b", 0.1732, 0.2429, 0.2837], ["H", "8b", 0.1811, 0.1591, 1.0172], ["H", "8b", 0.2142, 0.0195, 0.5899], ["H", "8b", 0.2407, 0.0341, 0.9376], ["Cd", "4a", 0, 0.1889, 0.744], ["Cd", "8b", 0.089, 0.4535, 0.4508], ["S", "4a", 0, 0.1919, 0.0744], ["S", "8b", 0.1779, 0.2932, 0.7365], ["O", "4a", 0, 0.0684, 0.9619], ["O", "4a", 0, 0.0999, 0.2061], ["O", "4a", 0, 0.2866, 0.532], ["O", "4a", 0, 0.46, 0.8122], ["O", "8b", 0.065, 0.2988, 0.0704], ["O", "8b", 0.1222, 0.1594, 0.7446], ["O", "8b", 0.131, 0.2153, 0.3397], ["O", "8b", 0.1625, 0.4147, 0.6274], ["O", "8b", 0.1819, 0.3868, 0.8673], ["O", "8b", 0.2473, 0.2081, 0.7117]], "relaxed_in": "r²SCAN+rVV10", "starting_structure": "a calculated one from the Materials Project"}, "ground_state": {"method": "r²SCAN+rVV10", "program": "our DFT code", "energy_above_hull_meV_per_atom": 1, "magnetic_order": "none"}, "notes_on_the_results": {"notes": ["Its levels aren't settled, since at a charge of +2 and 0 a run didn't finish or didn't settle."]}, "run_times": {"this_calculation": ["Our DFT code, r²SCAN single point, 2 runs (76 atoms): 18 s (3×3×3 k-mesh) and 27 s (48 k-points) on 16 vCPUs (AMD EPYC).", "Our DFT code, r²SCAN single point with band energies, 4 runs (76 atoms): from 20 s (3×3×3 k-mesh, bands at 8 k-points) to 39 s (3×3×3 k-mesh, bands at 34 k-points) on 16 vCPUs, summing to 2.0 min.", "Our DFT code, HSE06 single point with band energies (76 atoms, 6 k-points, bands at 3 k-points): 6.3 min on 16 vCPUs (Intel Xeon).", "Our DFT code, r²SCAN DFPT Γ-point phonons, permittivity and Born charges with their ground state (76 atoms, 3×3×3 k-mesh, further k-points of its own for the field's response): 12 min on 16 vCPUs (Intel Xeon)."]}}